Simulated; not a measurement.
{"material": "amorphous Al₄₆Nb₂₄Hf₂₂Ta₈ oxide", "family": "optical oxide films and glasses", "design": {"base": "Al", "second": "Ta", "second_percent": 8, "third": "Hf", "third_percent": 22, "fourth": "Nb", "fourth_percent": 24}, "nominal_atomic_percent": {"Al": 15.7, "Hf": 7.51, "Nb": 8.19, "O": 65.87, "Ta": 2.73}, "method": "One cell of this glass, which learned potentials quenched from the melt and DFT then relaxed. One cell's values scatter about the glass's. Springs kept the hot anions from pairing. So fast a quench leaves more disorder than a real glass has, and the composition may really crystallise or unmix. VASP then calculated the cells in r²SCAN+rVV10 at one k-point, without spin. A cell counts as relaxed if no force is over 0.15 eV/Å. A learned potential proposes how the ions follow a strain or a field, and directions in which it slides are pinned. That can leave one cell's modulus a fifth too high. The moduli are Voigt's averages, an upper bound. Neighbours are counted within 1.32 times the cation's usual distance to its three nearest anions, and their means are over the cations. The mean bond length averages each kind of bond's median. The formation energy is from the elements' crystals and molecules, whose runs had their own cutoff and k-meshes, with no correction. The electrons' responses are plain r²SCAN's. The spectrum is of independent electrons on a finer mesh, with the empty bands raised by HSE06's shift. Tauc's line is fitted where α is 30,000 to 200,000 per cm, and no gap is given where it ends well below the cells' lowest transitions. The index is at 633 nm, from ε∞ in a finite field, with that spectrum's dispersion.", "check_against_measurements": {"summary": "Against measurements on dense films and bulk glasses of oxides and oxynitrides, this method's mean error, and its root-mean-square error in a change, were: density 1% low and 5% (45 cases); Young's modulus 18% low and 21% (29 cases); index 1% high and 3% (34 cases); dielectric constant κ 3% low and 37% (76 cases); Tauc gap 13% low and 23% (31 cases, and 1 with no value). Over amorphous materials of all sorts, they were 1% high and 2% for 50 bond lengths, and 1% high and 13% for 53 coordination numbers. No formation energy or thermal conductivity was compared.", "properties": {"density": {"bar": "met", "least_change_taken_as_resolved": "12%"}, "Young's modulus": {"bar": "missed, with an error in a change of 21% (23% among films), against a bar of 11% and 64% for predicting no change", "least_change_taken_as_resolved": "26%"}, "refractive index": {"bar": "missed, with an error in a change of 4.1% among films, against a bar of 3.5% and 19% for predicting no change", "least_change_taken_as_resolved": "7%"}, "dielectric constant κ": {"bar": "missed, with an error in a change of 37% (45% among films), against a bar of 15% and 90% for predicting no change", "least_change_taken_as_resolved": "57%"}, "Tauc gap": {"bar": "missed, with an error in a change of 23%, against a bar of 9% and 39% for predicting no change", "least_change_taken_as_resolved": "26%"}, "mean bond length": {"bar": "missed, with an error in a change of 2.7% among films, against a bar of 2% and 22% for predicting no change", "least_change_taken_as_resolved": "4%"}, "mean coordination number": {"bar": "missed, with an error in a change of 13% (15% among films), against a bar of 10% and 69% for predicting no change", "least_change_taken_as_resolved": "17%"}}}, "atoms_in_the_cell": {"Al": 16, "Hf": 8, "Nb": 8, "O": 65, "Ta": 2}, "density_g_per_cm3": 5.714, "youngs_modulus_gpa": 127.221, "mean_coordination": 5.559, "mean_bond_length_angstrom": 1.962, "formation_energy_ev_per_atom": -3.226, "bulk_modulus_gpa": 105.627, "shear_modulus_gpa": 48.959, "failures": [], "structure_from_the_learned_potential": {"cubic_cell_side_angstrom": 10.537, "positions_angstrom": {"Al": [[0.379, 6.274, 8.262], [3.444, 6.338, 3.642], [4.486, 0.749, 4.776], [2.317, 4.549, 6.239], [10.06, 8.157, 5.001], [6.768, 10.157, 0.864], [4.212, 3.77, 3.852], [8.509, 7.83, 9.751], [0.356, 6.496, 2.651], [6.344, 5.395, 3.964], [5.674, 8.482, 3.61], [2.508, 8.812, 3.037], [7.014, 3.098, 5.536], [9.448, 5.499, 5.566], [4.275, 1.61, 1.857], [6.768, 2.653, 0.587]], "Hf": [[0.748, 9.261, 8.274], [8.6, 1.063, 8.672], [1.653, 10.281, 5.431], [7.365, 0.133, 5.6], [9.155, 1.699, 2.812], [6.994, 6.994, 6.532], [1.0, 0.535, 0.613], [2.866, 1.415, 8.085]], "Nb": [[8.721, 9.091, 2.377], [2.263, 6.46, 0.183], [5.846, 9.307, 8.257], [4.963, 4.549, 8.678], [8.544, 5.06, 1.265], [8.22, 4.259, 8.537], [0.808, 3.681, 0.186], [10.523, 2.244, 6.339]], "O": [[7.33, 8.037, 8.481], [0.258, 2.289, 1.52], [2.795, 4.566, 4.551], [10.431, 6.43, 4.372], [5.979, 1.559, 5.635], [4.097, 5.494, 9.886], [7.381, 3.074, 7.336], [6.623, 5.458, 7.879], [9.39, 7.397, 2.264], [9.999, 7.761, 8.799], [2.219, 4.603, 0.999], [4.019, 2.043, 3.556], [2.994, 1.192, 0.753], [5.757, 10.093, 4.289], [0.714, 7.177, 0.632], [0.113, 9.065, 6.388], [8.845, 7.215, 6.001], [8.309, 9.152, 0.358], [6.156, 7.043, 4.638], [8.244, 2.093, 4.575], [9.63, 2.725, 8.14], [10.291, 4.951, 1.926], [5.052, 0.047, 1.448], [1.42, 2.287, 9.689], [2.092, 6.796, 2.582], [9.433, 5.389, 7.618], [2.503, 9.032, 6.956], [6.548, 8.954, 6.349], [1.369, 5.977, 6.778], [9.339, 3.9, 10.2], [5.304, 2.861, 1.391], [3.537, 7.931, 0.181], [7.751, 4.97, 5.27], [10.11, 0.034, 9.515], [5.769, 9.182, 10.19], [0.403, 1.27, 4.733], [1.791, 3.009, 6.921], [4.217, 2.862, 8.581], [2.178, 9.582, 1.473], [3.269, 7.076, 5.254], [7.351, 5.53, 2.531], [6.84, 8.667, 2.284], [4.316, 10.501, 8.798], [4.844, 7.679, 7.66], [1.911, 7.386, 8.758], [3.4, 0.903, 6.219], [3.105, 10.203, 4.058], [6.709, 3.924, 9.857], [6.925, 0.262, 7.807], [10.24, 3.888, 5.572], [7.719, 0.496, 2.23], [3.777, 5.186, 7.203], [8.271, 6.186, 10.318], [8.739, 9.363, 4.317], [5.656, 3.953, 4.821], [8.11, 3.119, 1.722], [1.035, 5.181, 9.48], [7.272, 1.163, 10.302], [10.15, 10.453, 2.059], [2.1, 10.211, 9.534], [9.069, 0.766, 6.688], [4.711, 5.287, 3.045], [1.067, 0.689, 7.321], [0.983, 8.831, 4.044], [4.113, 7.987, 3.05]], "Ta": [[3.089, 7.235, 7.054], [3.777, 9.797, 0.129]]}}, "structure_relaxed_by_dft": {"cubic_cell_side_angstrom": 10.519, "positions_angstrom": {"Al": [[0.38, 6.278, 8.251], [3.443, 6.326, 3.629], [4.479, 0.743, 4.77], [2.296, 4.546, 6.207], [10.042, 8.142, 4.985], [6.753, 10.132, 0.873], [4.207, 3.767, 3.833], [8.492, 7.813, 9.735], [0.352, 6.47, 2.64], [6.338, 5.384, 3.972], [5.667, 8.465, 3.598], [2.502, 8.792, 3.018], [6.998, 3.098, 5.561], [9.435, 5.497, 5.566], [4.262, 1.604, 1.866], [6.754, 2.641, 0.603]], "Hf": [[0.732, 9.27, 8.251], [8.562, 1.103, 8.647], [1.652, 10.262, 5.408], [7.355, 0.134, 5.595], [9.169, 1.686, 2.833], [6.979, 6.979, 6.533], [0.99, 0.532, 0.598], [2.854, 1.417, 8.072]], "Nb": [[8.715, 9.079, 2.366], [2.267, 6.453, 0.183], [5.827, 9.283, 8.235], [4.951, 4.535, 8.654], [8.512, 5.031, 1.26], [8.222, 4.266, 8.543], [0.814, 3.672, 0.198], [10.504, 2.243, 6.313]], "O": [[7.313, 8.008, 8.466], [0.251, 2.279, 1.517], [2.792, 4.574, 4.524], [10.404, 6.416, 4.359], [5.967, 1.555, 5.634], [4.072, 5.479, 9.854], [7.345, 3.04, 7.381], [6.602, 5.438, 7.865], [9.383, 7.383, 2.249], [9.978, 7.762, 8.783], [2.221, 4.593, 1.021], [4.008, 2.041, 3.558], [2.996, 1.19, 0.743], [5.751, 10.071, 4.288], [0.707, 7.156, 0.62], [0.124, 9.043, 6.366], [8.826, 7.214, 5.988], [8.298, 9.137, 0.353], [6.15, 7.037, 4.632], [8.244, 2.098, 4.603], [9.631, 2.756, 8.087], [10.267, 4.929, 1.906], [5.045, 0.05, 1.463], [1.42, 2.284, 9.662], [2.085, 6.787, 2.575], [9.411, 5.402, 7.602], [2.503, 9.028, 6.953], [6.517, 8.94, 6.342], [1.357, 5.973, 6.762], [9.314, 3.841, 10.182], [5.289, 2.86, 1.406], [3.528, 7.923, 0.172], [7.735, 4.95, 5.295], [10.083, 0.07, 9.488], [5.753, 9.17, 10.177], [0.389, 1.266, 4.691], [1.798, 3.0, 6.898], [4.229, 2.837, 8.562], [2.162, 9.568, 1.457], [3.26, 7.063, 5.239], [7.38, 5.529, 2.565], [6.827, 8.662, 2.271], [4.312, 10.48, 8.77], [4.844, 7.644, 7.644], [1.902, 7.369, 8.742], [3.39, 0.891, 6.202], [3.105, 10.181, 4.034], [6.711, 3.937, 9.883], [6.918, 0.252, 7.8], [10.253, 3.904, 5.554], [7.721, 0.497, 2.237], [3.761, 5.164, 7.181], [8.275, 6.153, 10.268], [8.723, 9.347, 4.313], [5.642, 3.941, 4.82], [8.097, 3.104, 1.735], [1.013, 5.161, 9.466], [7.242, 1.151, 10.297], [10.138, 10.435, 2.055], [2.098, 10.205, 9.501], [9.061, 0.753, 6.695], [4.721, 5.284, 3.03], [1.057, 0.697, 7.287], [0.976, 8.817, 4.021], [4.108, 7.973, 3.036]], "Ta": [[3.077, 7.223, 7.041], [3.777, 9.796, 0.124]]}}, "run_times": ["melt and quench on the learned potential PET-MAD-S 1.6 (with VASP's single points, to correct its pressure), 6 runs (97 to 99 atoms): 6,715 to 9,174 s each on 4 vCPUs (AMD EPYC).", "r²SCAN+rVV10 relaxation in VASP, 6 runs (97 to 99 atoms): 270 to 745 s each on 16 vCPUs (AMD EPYC, Intel Xeon).", "r²SCAN response to a field in VASP, 4 runs (97 to 99 atoms): 924 to 2,026 s each on 16 vCPUs (AMD EPYC, Intel Xeon).", "r²SCAN+rVV10 force constants in VASP, 4 runs (97 to 99 atoms): 606 to 1,348 s each on 16 vCPUs (AMD EPYC).", "r²SCAN+rVV10 elastic constants in VASP, 6 runs (97 to 99 atoms): 641 to 1,576 s each on 16 vCPUs (AMD EPYC, Intel Xeon).", "HSE06 levels in VASP, 4 runs (97 to 99 atoms): 162 to 255 s each on 16 vCPUs (AMD EPYC).", "r²SCAN optical spectrum in VASP, 4 runs (97 to 99 atoms): 531 to 1,367 s each on 16 vCPUs (AMD EPYC, Intel Xeon)."]}